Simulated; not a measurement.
{"formula": "Ca2SnS4", "space_group": "Cmmm", "property": "Mössbauer parameters", "of": {"nucleus": "119Sn"}, "method": {"name": "r²SCAN+rVV10", "program": "dft", "known_error": "In our tests its isomer shifts missed 27 measured ones by 0.12 mm/s on average, and its splittings were typically a quarter off, and too large for tin(II)."}, "notes": ["The parameters are for atoms at rest. Velocities are for the γ ray of 23.87 keV. The splitting has the sign of eQVzz, for the excited level's tabulated quadrupole moment Q of −132 mb (Stone, IAEA, INDC(NDS)-0833, 2021).", "The isomer shift is against CaSnO₃ or SnO₂, from the density at the nucleus by a straight line that is fitted to the measured shifts of 27 sites. How well it ranks similar crystals hasn't been tested.", "Spin–orbit coupling is left out, which can move the gradients at and beside Sn. In our tests it moved some heavy elements' by next to nothing, and Bi's in Bi₂Se₃ by over half.", "The remaining notes are on the crystal's structure and ground state.", "The gap in r²SCAN+rVV10 is typically 20 to 30% too narrow, by our tests."], "caution": "The crystal's structure or ground state is in some doubt; see the notes after the results.", "structure": {"cell": {"a": 8.091, "b": 11.235, "c": 3.836}, "sites": [["Ca", "4e", 0.25, 0.25, 0], ["Sn", "2c", 0.5, 0, 0.5], ["S", "4g", 0.2807, 0, 0], ["S", "4j", 0, 0.2699, 0.5]], "relaxed_in": "r²SCAN+rVV10", "starting_structure": "a calculated one from the Materials Project"}, "values": {"sites": {"Sn": {"isomer_shift_mm_per_s": 1.08, "quadrupole_splitting_mm_per_s": -0.16, "Vzz_1e21_V_per_m2": 1.94, "asymmetry": 0.39, "Vzz_axis": "along a"}}}, "ground_state": {"method": "r²SCAN+rVV10", "program": "dft", "energy_above_hull_meV_per_atom": 31, "magnetic_order": "none"}, "notes_on_the_results": {"notes": ["By Löwdin's projections, Sn's valence shell holds 1.15 s and 1.97 p electrons, of which the p orbital along the axis of Vzz holds 0.65 electrons, and the two across it 0.66 each on average. These counts move charge from anions to cations, so they compare only between sites with like neighbours, and to about 0.03 electron. In our tests an imbalance of under 0.2 electron followed the gradient poorly. In a few test crystals an s electron was worth about +3.6 mm/s of shift, and a p electron −0.4.", "The remaining notes are on the crystal's structure and ground state.", "Another structure of this formula, one from the Materials Project in space group Pbam, lies 13 meV per atom below the crystal.", "Another structure of this formula, one from the Materials Project in space group Pnma, lies 9 meV per atom below the crystal."]}, "run_times": {"this_property": ["r²SCAN+rVV10 single point with electric field gradients (7 atoms, 240 k-points): 11 s on 4 vCPUs (AMD EPYC).", "r²SCAN+rVV10 single point (7 atoms, 240 k-points): 12 s on 4 vCPUs (AMD EPYC).", "Together these used 92 vCPU-seconds."]}}